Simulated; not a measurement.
{"title": "Selective deposition: Hf(MeCp)₂Me(OMe) [methoxo(methyl)bis(methylcyclopentadienyl)hafnium] on a layer of the inhibitor Hacac [acetylacetone (enol)] on bare Ru(0001)", "layer": {"each_molecule_binds_by": "Hacac → C₅H₇O₂* + ½ H₂", "molecules_in_the_full_cell": 4, "molecules_per_nm2": 2.5, "note": "The layer is taken as given here, whether or not it would form and last at a process's temperature."}, "notation": "A star marks what is bound to the surface, and an inhibitor's group is written as its formula in square brackets.", "series": [{"series": "Selective deposition: Hf(MeCp)₂Me(OMe) [methoxo(methyl)bis(methylcyclopentadienyl)hafnium] on a layer of Hacac [acetylacetone (enol)] on each surface", "what_changes": "the surface"}, {"series": "Selective deposition: each precursor on a layer of Hacac [acetylacetone (enol)] on bare Ru(0001)", "what_changes": "the precursor"}, {"series": "Selective deposition: Hf(MeCp)₂Me(OMe) [methoxo(methyl)bis(methylcyclopentadienyl)hafnium] on a layer of each inhibitor on bare Ru(0001)", "what_changes": "the inhibitor"}], "method": {"slab": "The slab was cut from the bulk crystal, with 4 atomic layers. The lowest 2 are held at the bulk's places. Its pattern was then repeated in a wider cell. Learned potentials proposed the layer's packing. For this record DFT relaxed all but the 50 held atoms of the slab's 156 (Ru₁₀₀C₂₀H₂₈O₈), in a periodic cell of 13.49 by 13.49 Å at 120° (1.57 nm²) that is 30 Å high. Those atoms and that height are the full layer's.", "dft": "Plane-wave PAW DFT, with a cutoff of 540 eV (around which the plane waves fade out), a 2×2 mesh of k-points shifted from Γ by 0.5 and 0.5 of a step, Gaussian smearing of 0.2 eV and a dipole correction. Each gas is one molecule in a box, at the same cutoff. Structures were converged on r²SCAN+rVV10's own forces, to 0.05 eV/Å, or at worst 0.1, unless a doubt says otherwise, by our optimiser, in which a learned potential only chooses the next point. Each energy is then a single point with a search for lower electronic states, magnetic ones included. The values in optB88-vdW and rev-vdW-DF2 are such single points on r²SCAN+rVV10's structures, and not those methods' own minima or saddles.", "search": "The structures were proposed by the potential PET-MAD (PET-MAD-S 1.6, learned from r²SCAN without spin), with D3(BJ) added. For binding, the whole precursor was dropped on the layer from up to 30 starts, and the lowest were briefly annealed with the layer. A reaction's own start counts as bound too, unless the potential's way in to it has a hump that would hinder it. A lower start behind such a hump is noted, or listed as a reaction if it binds by over 1.8 eV. Each search's energies count from the lowest, in DFT, of a few forms of the layer alone, among them any lower one that it had itself made. These reactions were searched, unless a note says otherwise: the sort that is fastest on the clean face and up to two others, at the roomiest places that the layer leaves, and the likeliest of a few sorts of attack on the inhibitor. For each, the precursor was lowered into the layer from up to 30 starts, held with its bonds half made, and annealed. The lowest structures were climbed to saddles, or scanned along those bonds. Where the top was low, the precursor was also drawn back out by stages, to look for a higher point on its way in. DFT then converged the best path's top and its products, but didn't follow the path between them. A saddle has a negative curvature in DFT along the reacting bonds, and may have soft unstable motions besides. Where none was reached, the top is a structure that springs held, without the springs' energy, which can lie above or below the true saddle. Where the way in has a top too, the values are for the one whose free energy at 500 K is estimated to be higher, and each rate takes whichever is higher by its own method and temperature. A second learned potential also annealed some of the best structures, and its structure is used where DFT found that clearly lower. A lower pose or path, or another reaction altogether, may exist.", "states": "All of these are r²SCAN+rVV10's, unless a key names another method. An atom's number is its place in the cell, and a bonded neighbour is any atom within about 1.3 times the sum of the covalent radii, which at a saddle can be a mere contact. Energies count from the surface before the step, with any arriving gas far away. The dipole is the whole cell's, and is positive where its positive end is on top. The room above a site is the mean distance to the inhibitors' nearest heavy atom from points 1.5, 3 and 4.5 Å above it, each counted up to 6 Å. Positions are those of the precursor and the atoms that hold it, with the vacuum along +z.", "rates": "Rates are by transition-state theory, from each named method's energies on r²SCAN+rVV10's structures, with a value for each temperature. The spread is the range of the methods' logarithms. rev-vdW-DF2 and optB88-vdW are close kin, so their agreement shows little. Gases are ideal, with their translation, rigid rotation, symmetry number and spin. Estimated vibrations come from a rule of ours, which turns a gas's rigid motions into soft vibrations and is fitted to calculated ones, so their prefactors are only typical ones. On 919 calculated states, most of them outside that fit, it misses the free energy's thermal part by 12% on average (about 13-fold in a rate at 280 °C), and by far more with bulky ligands, so it's shifted to match a like calculated state where there is one. For a bulky precursor that is bonded or reacting on an insulator's layer, that shift instead comes from fits of ours to how tightly its structure is held, made on about 4,000 calculated states. With each face left out in turn, they miss those states' thermal part by 5% on average (about threefold in a rate at 250 °C). They're less sure in the most crowded states, and at a top that is no saddle. On a conductor's layer the same fits are used, and are less sure, since they were made on insulators. They're corrected there by half of their mean miss on the clean face, for that precursor or else for others. Every site is taken to cover 0.2 nm², to match the calculated one, to ignore its neighbours and to trap each molecule that strikes it while it's empty. Desorption follows from that by detailed balance. “At once” marks a constant over kT/h, about 10¹³ s⁻¹, where this theory fails and no spread is given. A reaction's rate is how fast an unreacted site is converted for good, if that were its only reaction. A product can fall back until its by-product leaves, or until a further step uses it up, which is assumed to take a second. Only the time that a site spends unreacted is counted, so a rate can exceed that step's. An H atom that splits off an arriving molecule on a metal is assumed not to return. The rate includes the wait for a molecule, so it can't exceed the collisions, and methods that all reach that limit may still differ on the barrier. Tunnelling, other conformers and a weakly bound molecule's free gliding are left out, so the spread isn't the whole error. These are single steps on an ideal face, and not rates of growth."}, "known_errors": ["This method's transition states missed our check against measurements: r²SCAN+rVV10 put 18 of 19, mostly of small molecules on silicon and metals, lower against the gas than experiments do, and was off by 0.38 eV on average (76% of their mean size, or 3.7 decades in a rate at 250 °C), and rev-vdW-DF2 by 0.30 eV (59%). A second check judged r²SCAN+rVV10's mean errors by pass marks that we fixed beforehand. Its measurements are mostly of small molecules, and its desorptions mostly of weakly bound ones, near 200 K. The 55 free-energy barriers to desorption from metals were 22% off, mostly too high, which passes, but is no better than guessing one value for all (rev-vdW-DF2 was 30% off, mostly too low, and misses). Without Au and Ag r²SCAN+rVV10's error is 32%, which would miss. The 31 on bare oxides and graphite were 18% off, which passes (rev-vdW-DF2 was 29% off, and misses). The 20 prefactors of desorption were 1.5 decades off, mostly too high, which only just passes, but is no better than guessing one value for all. The 16 free-energy barriers to a first reaction on metals were 26% off, mostly too low, which misses (rev-vdW-DF2 was 26% off, mostly too low, and misses). The 14 free-energy barriers to a layer's decomposition on metals were 51% off, mostly too high, which misses, and is no better than guessing one value for all (rev-vdW-DF2 was 50% off, and misses). The worst was four times too high, in a perfect layer that left its fragments no free site, and 3 more layers gave no value. The 10 chances that a precursor reacts at a collision were 4.2 decades off, too high in 8, which misses, and is no better than guessing one value for all (rev-vdW-DF2 was 4.0 decades off, too high in 8, and misses). About half of those references are our estimates from the dose that saturates a face, whereas the calculation is for its best site. The 12 chances that H₂ or CH₄ reacts at a collision with a metal were 1.6 decades off, too high in 12, which passes (rev-vdW-DF2 was 1.0 decades off, too high in 10, and passes). The 43 full layers' densities were 27% off, which misses. On metals the outcome was right for 42 of 43 molecules that react on heating, and 18 of 27 that leave whole, which misses. Another 5 of its slowest cases hadn't ended. No rate was checked for a precursor of Mo, Ru or Hf, on a native oxide, or for any precursor on a layer.", "The layer is one packing in a small periodic cell, on an ideal slab, and a missing molecule repeats in every cell. A real layer has a range of gaps, and boundaries and dirt, and can spread aside to make room. A co-reactant can also change it, as by hydrolysing a silane's remaining ligands. So these numbers don't say whether a real film grows. No barrier in a layer has been checked against a measurement.", "Forty cases on layers were searched again, from another seed and with twice the effort. In r²SCAN+rVV10, 76 bound states moved by 0.06 eV on average (5% of the binding), and three were lower by 0.2 to 0.9 eV. 126 reactions' tops moved by 0.15 eV (13% of their mean distance from the gas's level): 12 were lower by 0.2 to 1.3 eV, and 14 higher by 0.2 to 1.0. So the fastest rate at 250 °C moved over a hundredfold on 17 of 75 faces. Both searches share their potentials and their rules for sites, and can miss the same path.", "Outside the rates, energies are electronic ones, extrapolated to no smearing, with no zero-point, thermal or entropy terms and no spin–orbit coupling. They hold for this slab and coverage, and the slab's size wasn't varied for this case.", "These are calculated steps on ideal slabs, and no forecast of whether or where a film grows, even where the methods agree. A rule that we built on such steps called 22 of 50 published cases of selective deposition rightly (44%), where always saying “no selectivity” gets 25."], "on_the_full_layer": {"the_layer_alone": {"room_above_the_roomiest_site_Å": 2.9, "work_function_eV": 3.36, "dipole_e_Å": 1.52}, "binding": {"value": {"quantity": "adsorption energy of the whole precursor, which is negative where it binds", "eV": {"r²SCAN+rVV10": -1.01, "optB88-vdW": -1.21, "rev-vdW-DF2": -0.86}, "agreement": "The slab's 3 methods with dispersion agree on the sign, and span 0.35 eV, or 35% of r²SCAN+rVV10's value."}, "held_by": "no bond or hydrogen bond, going by distances", "shortest_distances_Å": {"its H to an inhibitor's O": 2.34}, "height_of_its_Hf_above_the_undisturbed_layer's_highest_heavy_atom_Å": 0.4, "bader_charge_of_the_bound_molecule_e": -0.01}, "reactions": [{"sort": "scission of one of its C–H bonds", "equation": "Hf(MeCp)₂Me(OMe) → C₁₄H₁₉HfO* + H*, by C–H scission", "outcome": "DFT converged a saddle, which in the learned potential leads from the whole precursor to the products. On the way in between the inhibitors, the potential found no hump that lay above both its own top of the reaction and a level 1.1 eV under the gas.", "values": [{"quantity": "energy of the saddle, from the layer and the gas apart", "eV": {"r²SCAN+rVV10": 0.7, "optB88-vdW": 0.78, "rev-vdW-DF2": 0.98}, "agreement": "The slab's 3 methods with dispersion agree on the sign, and span 0.28 eV, or 40% of r²SCAN+rVV10's value."}, {"quantity": "barrier, from the bound precursor to the saddle", "eV": {"r²SCAN+rVV10": 1.71, "optB88-vdW": 1.98, "rev-vdW-DF2": 1.84}, "agreement": "The slab's 3 methods with dispersion span 0.27 eV, or 16% of r²SCAN+rVV10's value."}, {"quantity": "that top less the same reaction's on the clean face, each from its own reactants apart, in its own cell and at its own best site, which needn't be the same one", "eV": {"r²SCAN+rVV10": 3.03, "optB88-vdW": 2.35, "rev-vdW-DF2": 2.7}, "agreement": "The slab's 3 methods with dispersion agree on the sign, and span 0.68 eV, or 22% of r²SCAN+rVV10's value."}, {"quantity": "reaction energy with all the products on the surface, from the layer and the gas apart", "eV": {"r²SCAN+rVV10": 0.42, "optB88-vdW": 0.51, "rev-vdW-DF2": 0.71}, "agreement": "The slab's 3 methods with dispersion agree on the sign, and span 0.29 eV, or 69% of r²SCAN+rVV10's value."}], "states": [{"state": "the reaction's top", "energy_eV": 0.7, "lengths_Å": {"C188–H190": 1.67, "H190–Ru97": 1.69, "C188–Ru97": 2.36}, "height_of_its_Hf_above_the_undisturbed_layer's_highest_heavy_atom_Å": -0.3, "bonded_neighbours_Å": {"Ru97": "H190 1.69, C188 2.36, 9 Ru at 2.63 to 2.80", "C188": "H192 1.08, H191 1.09, O189 1.40, Ru97 2.36", "H190": "Ru97 1.69"}, "bader_charges_e": {"Ru97": 0.09, "C188": 0.4, "H190": -0.1}, "work_function_eV": 2.76, "dipole_e_Å": 2.04}, {"state": "the products on the surface", "energy_eV": 0.42, "lengths_Å": {"C188–H190": 2.27, "H190–Ru97": 1.75, "C188–Ru97": 2.21}, "height_of_its_Hf_above_the_undisturbed_layer's_highest_heavy_atom_Å": -0.4, "bonded_neighbours_Å": {"Ru97": "H190 1.75, C188 2.21, 9 Ru at 2.69 to 2.79", "C188": "H192 1.08, H191 1.09, O189 1.44, Ru97 2.21", "H190": "Ru97 1.75, Ru96 1.82, Ru92 1.87"}, "bader_charges_e": {"Ru97": 0.18, "C188": 0.31, "H190": -0.23}, "work_function_eV": 2.81, "dipole_e_Å": 1.99}]}, {"sort": "scission of its Hf–Me bond", "equation": "Hf(MeCp)₂Me(OMe) → Hf(MeCp)₂(OMe)* + Me*"}, {"sort": "an attack at the inhibitor's own O–H", "equation": "[C₅H₆O₂]H* + Hf(MeCp)₂Me(OMe) → [C₅H₆O₂]Hf(MeCp)₂(OMe)* + CH₄", "outcome": "DFT converged a saddle, which in the learned potential leads from the whole precursor to the products. On the way in between the inhibitors, the potential found no hump that lay above both its own top of the reaction and a level 1.1 eV under the gas.", "values": [{"quantity": "energy of the saddle, from the layer and the gas apart", "eV": {"r²SCAN+rVV10": 0.43, "optB88-vdW": 0.14, "rev-vdW-DF2": 0.5}, "agreement": "The slab's 3 methods with dispersion agree on the sign, and span 0.36 eV, or 84% of r²SCAN+rVV10's value."}, {"quantity": "barrier, from the bound precursor to the saddle", "eV": {"r²SCAN+rVV10": 1.44, "optB88-vdW": 1.34, "rev-vdW-DF2": 1.37}, "agreement": "The slab's 3 methods with dispersion span 0.10 eV, or 7% of r²SCAN+rVV10's value."}, {"quantity": "reaction energy with all the products on the surface, from the layer and the gas apart", "eV": {"r²SCAN+rVV10": -1.42, "optB88-vdW": -1.91, "rev-vdW-DF2": -1.34}, "agreement": "The slab's 3 methods with dispersion agree on the sign, and span 0.57 eV, or 40% of r²SCAN+rVV10's value."}, {"quantity": "reaction energy with its last product in the gas, from the layer and the gas apart", "eV": {"r²SCAN+rVV10": -1.24, "optB88-vdW": -1.54, "rev-vdW-DF2": -1.12}, "agreement": "The slab's 3 methods with dispersion agree on the sign, and span 0.42 eV, or 34% of r²SCAN+rVV10's value."}], "states": [{"state": "the reaction's top", "energy_eV": 0.43, "lengths_Å": {"H156–C184": 1.41, "Hf157–O149": 3.46, "O149–H156": 1.24, "Hf157–C184": 2.33}, "height_of_its_Hf_above_the_undisturbed_layer's_highest_heavy_atom_Å": 0.3, "bonded_neighbours_Å": {"O149": "H156 1.24, C147 1.29", "H156": "O149 1.24", "Hf157": "O189 1.94, 11 C at 2.33 to 2.55", "C184": "H185 1.10, H186 1.10, H187 1.10, Hf157 2.33"}, "bader_charges_e": {"O149": -1.24, "H156": 0.49, "Hf157": 2.3, "C184": -0.56}, "work_function_eV": 2.64, "dipole_e_Å": 2.15}, {"state": "the products on the surface", "energy_eV": -1.42, "lengths_Å": {"H156–C184": 1.09, "Hf157–O149": 2.05, "O149–H156": 6.84, "Hf157–C184": 6.93}, "height_of_its_Hf_above_the_undisturbed_layer's_highest_heavy_atom_Å": -0.3, "bonded_neighbours_Å": {"O149": "C147 1.31, Hf157 2.05", "H156": "C184 1.09", "Hf157": "O189 1.94, O149 2.05, 10 C at 2.50 to 2.61", "C184": "H187 1.09, H185 1.09, H186 1.09, H156 1.09"}, "bader_charges_e": {"O149": -1.27, "H156": 0.01, "Hf157": 2.38, "C184": -0.01}, "work_function_eV": 2.88, "dipole_e_Å": 1.94}, {"state": "the surface without what leaves", "energy_eV": -1.24, "lengths_Å": {"Hf157–O149": 2.02}, "height_of_its_Hf_above_the_undisturbed_layer's_highest_heavy_atom_Å": -0.6, "bonded_neighbours_Å": {"O149": "C147 1.36, Hf157 2.02", "Hf157": "O189 1.96, O149 2.02, 10 C at 2.49 to 2.60"}, "bader_charges_e": {"O149": -1.24, "Hf157": 2.39}, "work_function_eV": 3.08, "dipole_e_Å": 1.76}], "positions_Å": {"the reaction's top": "C147 4.80 5.87 15.17; O149 5.11 7.06 15.55; H156 4.38 8.01 15.86; Hf157 3.81 8.70 18.30; C158 5.37 8.17 20.14; C159 5.59 9.55 19.91; C160 5.31 10.65 20.87; C161 6.14 9.67 18.61; C162 6.30 8.37 18.06; C163 5.83 7.44 19.00; H164 4.96 7.75 21.04; H165 4.37 10.50 21.40; H166 5.26 11.62 20.36; H167 6.11 10.71 21.61; H168 6.39 10.60 18.12; H169 6.69 8.13 17.09; H170 5.81 6.37 18.88; C171 1.98 7.76 19.69; C172 1.31 8.26 18.54; C173 0.33 9.38 18.50; C174 1.75 7.50 17.44; C175 2.66 6.51 17.90; C176 2.78 6.65 19.29; H177 1.87 8.13 20.70; H178 -0.68 9.01 18.72; H179 0.30 9.84 17.51; H180 0.58 10.15 19.23; H181 1.46 7.66 16.41; H182 3.16 5.78 17.27; H183 3.39 6.04 19.94; C184 3.93 9.33 16.05; H185 2.90 9.64 16.22; H186 4.61 10.15 16.31; H187 3.98 9.24 14.95; C188 3.33 11.82 18.37; O189 3.09 10.47 18.66; H190 2.76 12.12 17.48; H191 4.39 12.03 18.17; H192 3.00 12.45 19.21"}}], "rates": {"celsius": [150, 250, 350], "gas_pressure_Pa": 10, "log10_collisions_with_a_site_per_second": [4.1, 4.1, 4.0], "the_whole_molecule": {"vibrations": "estimated", "entropy_of_adsorption_J_per_mol_K_at_250_C_and_1_bar": -209, "desorption": {"log10_prefactor_per_second_at_250_C": 18.8, "arrhenius_activation_energy_eV_at_250_C": {"r²SCAN+rVV10": 0.89, "rev-vdW-DF2": 0.75, "optB88-vdW": 1.09}, "log10_rate_constant_per_second": {"r²SCAN+rVV10": [8.1, 10.1, 11.5], "rev-vdW-DF2": [9.8, 11.5, 12.7], "optB88-vdW": [5.7, 8.2, 9.9], "spread": [4.1, 3.3, 2.8]}}, "log10_share_of_sites_taken_if_it_did_not_react": {"r²SCAN+rVV10": [-4.0, -6.1, -7.5], "rev-vdW-DF2": [-5.7, -7.5, -8.6], "optB88-vdW": [-1.6, -4.2, -5.9], "spread": [4.1, 3.3, 2.7]}}, "reactions": [{"equation": "Hf(MeCp)₂Me(OMe) → C₁₄H₁₉HfO* + H*, by C–H scission", "note": "By r²SCAN+rVV10 at 150 °C its H could return within a second, so its rate holds only if that H is carried off.", "vibrations": "estimated", "over_its_transition_state_from_the_bound_molecule": {"log10_prefactor_per_second_at_250_C": 10.5, "log10_rate_constant_per_second": {"r²SCAN+rVV10": [-7.8, -4.3, -1.9], "rev-vdW-DF2": [-9.3, -5.5, -2.9], "optB88-vdW": [-11.0, -6.9, -4.1], "spread": [3.2, 2.6, 2.2]}}, "log10_rate_per_site_per_second_if_it_were_the_only_reaction": {"r²SCAN+rVV10": [-11.7, -10.4, -9.4], "rev-vdW-DF2": [-15.0, -13.0, -11.6], "optB88-vdW": [-12.6, -11.0, -10.0], "spread": [3.3, 2.6, 2.2]}}, {"equation": "Hf(MeCp)₂Me(OMe) → Hf(MeCp)₂(OMe)* + Me*"}, {"equation": "[C₅H₆O₂]H* + Hf(MeCp)₂Me(OMe) → [C₅H₆O₂]Hf(MeCp)₂(OMe)* + CH₄, where the inhibitor's group is in square brackets", "vibrations": "estimated", "over_its_transition_state_from_the_bound_molecule": {"log10_prefactor_per_second_at_250_C": 11.1, "arrhenius_activation_energy_eV_at_250_C": {"r²SCAN+rVV10": 1.27, "rev-vdW-DF2": 1.2, "optB88-vdW": 1.17}, "log10_rate_constant_per_second": {"r²SCAN+rVV10": [-4.0, -1.1, 0.9], "rev-vdW-DF2": [-3.1, -0.4, 1.5], "optB88-vdW": [-2.8, -0.2, 1.7], "spread": [1.2, 0.9, 0.8]}}, "log10_reverse_rate_constant_per_second": {"r²SCAN+rVV10": [-8.3, -4.4, -1.7], "rev-vdW-DF2": [-8.3, -4.4, -1.7], "optB88-vdW": [-10.6, -6.3, -3.3], "spread": [2.3, 1.9, 1.6]}, "desorption_of_its_by_product": {"log10_rate_constant_per_second": {"r²SCAN+rVV10": ["at once", "at once", "at once"], "rev-vdW-DF2": ["at once", "at once", "at once"], "optB88-vdW": [11.6, 12.2, 12.6]}}, "log10_chance_that_a_colliding_molecule_reacts_before_it_leaves": {"r²SCAN+rVV10": [-12.0, -11.2, -10.6], "rev-vdW-DF2": [-12.9, -11.9, -11.2], "optB88-vdW": [-8.5, -8.4, -8.2], "spread": [4.4, 3.5, 3.0]}, "log10_rate_per_site_per_second_if_it_were_the_only_reaction": {"r²SCAN+rVV10": [-7.9, -7.2, -6.6], "rev-vdW-DF2": [-8.8, -7.8, -7.2], "optB88-vdW": [-4.4, -4.3, -4.2], "spread": [4.4, 3.5, 3.0]}}]}}, "on_the_layer_with_one_molecule_missing": {"the_layer_alone": {"room_above_the_roomiest_site_Å": 3.1, "work_function_eV": 3.71, "dipole_e_Å": 1.23}, "binding": {"value": {"quantity": "adsorption energy of the whole precursor, which is negative where it binds", "eV": {"r²SCAN+rVV10": -1.29, "optB88-vdW": -1.26, "rev-vdW-DF2": -0.98}, "agreement": "The slab's 3 methods with dispersion agree on the sign, and span 0.31 eV, or 24% of r²SCAN+rVV10's value."}, "held_by": "no bond or hydrogen bond, going by distances", "shortest_distances_Å": {"its C to the face's Ru": 2.71}, "height_of_its_Hf_above_the_undisturbed_layer's_highest_heavy_atom_Å": 2.3, "bader_charge_of_the_bound_molecule_e": 0.03}, "reactions": [{"sort": "scission of one of its C–H bonds", "equation": "Hf(MeCp)₂Me(OMe) → C₁₄H₁₉HfO* + H*, by C–H scission", "outcome": "DFT converged a saddle, which in the learned potential leads from the whole precursor to the products. On the way in between the inhibitors, the potential found no hump that lay above both its own top of the reaction and a level 1.1 eV under the gas.", "values": [{"quantity": "energy of the saddle, from the layer and the gas apart", "eV": {"r²SCAN+rVV10": -0.22, "optB88-vdW": 0.01, "rev-vdW-DF2": 0.15}, "agreement": "The slab's 3 methods with dispersion disagree on the sign, and span 0.37 eV, or 168% of r²SCAN+rVV10's value."}, {"quantity": "barrier, from the bound precursor to the saddle", "eV": {"r²SCAN+rVV10": 1.07, "optB88-vdW": 1.27, "rev-vdW-DF2": 1.12}, "agreement": "The slab's 3 methods with dispersion span 0.20 eV, or 19% of r²SCAN+rVV10's value."}, {"quantity": "that top less the same reaction's on the clean face, each from its own reactants apart, in its own cell and at its own best site, which needn't be the same one", "eV": {"r²SCAN+rVV10": 2.1, "optB88-vdW": 1.58, "rev-vdW-DF2": 1.87}, "agreement": "The slab's 3 methods with dispersion agree on the sign, and span 0.52 eV, or 25% of r²SCAN+rVV10's value."}, {"quantity": "reaction energy with all the products on the surface, from the layer and the gas apart", "eV": {"r²SCAN+rVV10": -0.87, "optB88-vdW": -0.54, "rev-vdW-DF2": -0.43}, "agreement": "The slab's 3 methods with dispersion agree on the sign, and span 0.44 eV, or 51% of r²SCAN+rVV10's value."}], "states": [{"state": "the reaction's top", "energy_eV": -0.22, "lengths_Å": {"C144–H150": 1.6, "H150–Ru80": 1.62, "C144–Ru80": 2.11}, "height_of_its_Hf_above_the_undisturbed_layer's_highest_heavy_atom_Å": 2.1, "bonded_neighbours_Å": {"Ru80": "H150 1.62, C144 2.11, 9 Ru at 2.66 to 2.80", "C144": "C145 1.44, C149 1.44, Ru80 2.11", "H150": "Ru80 1.62"}, "bader_charges_e": {"Ru80": 0.09, "C144": -0.25, "H150": -0.02}, "work_function_eV": 3.4, "dipole_e_Å": 1.48}, {"state": "the products on the surface", "energy_eV": -0.87, "lengths_Å": {"C144–H150": 3.92, "H150–Ru80": 3.35, "C144–Ru80": 2.11}, "height_of_its_Hf_above_the_undisturbed_layer's_highest_heavy_atom_Å": 2.0, "bonded_neighbours_Å": {"Ru80": "C144 2.11, 9 Ru at 2.61 to 2.72", "C144": "C145 1.45, C149 1.45, Ru80 2.11", "H150": "Ru76 1.85, Ru97 1.85, Ru96 2.00"}, "bader_charges_e": {"Ru80": 0.14, "C144": -0.32, "H150": -0.29}, "work_function_eV": 3.42, "dipole_e_Å": 1.46}], "positions_Å": {"the reaction's top": "Ru80 1.32 0.83 12.53; Hf143 1.27 1.00 17.24; C144 1.54 1.69 14.45; C145 2.74 1.90 15.21; C146 4.04 1.20 15.00; C147 2.49 2.86 16.22; C148 1.12 3.20 16.18; C149 0.52 2.44 15.15; H150 1.25 0.18 14.01; H151 4.43 0.76 15.92; H152 4.81 1.86 14.61; H153 3.91 0.32 14.33; H154 3.24 3.27 16.89; H155 0.62 3.91 16.83; H156 -0.52 2.47 14.86; C157 -0.41 -0.71 18.10; C158 -0.03 -0.01 19.26; C159 0.63 -0.59 20.46; C160 -0.45 1.34 19.09; C161 -1.10 1.46 17.85; C162 -1.06 0.19 17.21; H163 -0.22 -1.75 17.91; H164 1.48 -1.22 20.20; H165 -0.08 -1.21 21.02; H166 0.99 0.19 21.14; H167 -0.29 2.13 19.81; H168 -1.53 2.36 17.45; H169 -1.47 -0.06 16.25; C170 2.51 1.82 18.93; H171 2.46 1.21 19.83; H172 3.56 1.83 18.61; H173 2.25 2.85 19.21; C174 2.94 -1.76 17.42; O175 2.43 -0.52 17.05; H176 2.20 -2.56 17.25; H177 3.21 -1.77 18.48; H178 3.83 -2.01 16.83"}}, {"sort": "scission of its Hf–Me bond", "equation": "Hf(MeCp)₂Me(OMe) → Hf(MeCp)₂(OMe)* + Me*", "outcome": "Its products didn't keep their bonds as DFT relaxed them."}, {"sort": "an attack at the inhibitor's own O–H", "equation": "[C₅H₆O₂]H* + Hf(MeCp)₂Me(OMe) → [C₅H₆O₂]Hf(MeCp)₂(OMe)* + CH₄", "outcome": "DFT converged a saddle, which in the learned potential leads from the whole precursor to the products. On the way in between the inhibitors, the potential found no hump that lay above both its own top of the reaction and a level 1.1 eV under the gas.", "values": [{"quantity": "energy of the saddle, from the layer and the gas apart", "eV": {"r²SCAN+rVV10": 0.33, "optB88-vdW": 0.31, "rev-vdW-DF2": 0.53}, "agreement": "The slab's 3 methods with dispersion agree on the sign, and span 0.22 eV, or 67% of r²SCAN+rVV10's value."}, {"quantity": "barrier, from the bound precursor to the saddle", "eV": {"r²SCAN+rVV10": 1.62, "optB88-vdW": 1.57, "rev-vdW-DF2": 1.51}, "agreement": "The slab's 3 methods with dispersion span 0.11 eV, or 7% of r²SCAN+rVV10's value."}, {"quantity": "reaction energy with all the products on the surface, from the layer and the gas apart", "eV": {"r²SCAN+rVV10": -2.28, "optB88-vdW": -2.3, "rev-vdW-DF2": -2.03}, "agreement": "The slab's 3 methods with dispersion agree on the sign, and span 0.27 eV, or 12% of r²SCAN+rVV10's value."}, {"quantity": "reaction energy with its last product in the gas, from the layer and the gas apart", "eV": {"r²SCAN+rVV10": -2.1, "optB88-vdW": -2.07, "rev-vdW-DF2": -1.87}, "agreement": "The slab's 3 methods with dispersion agree on the sign, and span 0.23 eV, or 11% of r²SCAN+rVV10's value."}], "states": [{"state": "the reaction's top", "energy_eV": 0.33, "lengths_Å": {"H128–C170": 1.45, "Hf143–O121": 2.78, "O121–H128": 1.19, "Hf143–C170": 2.4}, "height_of_its_Hf_above_the_undisturbed_layer's_highest_heavy_atom_Å": 1.9, "bonded_neighbours_Å": {"O121": "H128 1.19, C119 1.30", "H128": "O121 1.19, Hf143 2.24", "Hf143": "O175 1.94, H128 2.24, 11 C at 2.40 to 2.72", "C170": "H172 1.09, H171 1.09, H173 1.09, Hf143 2.40"}, "bader_charges_e": {"O121": -1.22, "H128": 0.47, "Hf143": 2.3, "C170": -0.49}, "work_function_eV": 2.77, "dipole_e_Å": 2.04}, {"state": "the products on the surface", "energy_eV": -2.28, "lengths_Å": {"H128–C170": 1.09, "Hf143–O121": 2.05, "O121–H128": 5.27, "Hf143–C170": 6.79}, "height_of_its_Hf_above_the_undisturbed_layer's_highest_heavy_atom_Å": 1.5, "bonded_neighbours_Å": {"O121": "C119 1.30, Hf143 2.05", "H128": "C170 1.09", "Hf143": "O175 1.93, O121 2.05, 10 C at 2.48 to 2.57", "C170": "H172 1.09, H128 1.09, H171 1.09, H173 1.09"}, "bader_charges_e": {"O121": -1.27, "H128": 0.01, "Hf143": 2.38, "C170": 0.01}, "work_function_eV": 2.87, "dipole_e_Å": 1.95}, {"state": "the surface without what leaves", "energy_eV": -2.1, "lengths_Å": {"Hf143–O121": 2.05}, "height_of_its_Hf_above_the_undisturbed_layer's_highest_heavy_atom_Å": 1.6, "bonded_neighbours_Å": {"O121": "C119 1.30, Hf143 2.05", "Hf143": "O175 1.94, O121 2.05, 10 C at 2.48 to 2.57"}, "bader_charges_e": {"O121": -1.27, "Hf143": 2.38}, "work_function_eV": 2.86, "dipole_e_Å": 1.97}]}], "rates": {"celsius": [150, 250, 350], "gas_pressure_Pa": 10, "log10_collisions_with_a_site_per_second": [4.1, 4.1, 4.0], "the_whole_molecule": {"vibrations": "estimated", "entropy_of_adsorption_J_per_mol_K_at_250_C_and_1_bar": -209, "desorption": {"log10_prefactor_per_second_at_250_C": 18.8, "arrhenius_activation_energy_eV_at_250_C": {"r²SCAN+rVV10": 1.18, "rev-vdW-DF2": 0.86, "optB88-vdW": 1.15}, "log10_rate_constant_per_second": {"r²SCAN+rVV10": [4.7, 7.4, 9.2], "rev-vdW-DF2": [8.4, 10.4, 11.8], "optB88-vdW": [5.0, 7.7, 9.4], "spread": [3.7, 3.0, 2.6]}}, "log10_share_of_sites_taken_if_it_did_not_react": {"r²SCAN+rVV10": [-0.7, -3.3, -5.2], "rev-vdW-DF2": [-4.3, -6.4, -7.7], "optB88-vdW": [-1.0, -3.6, -5.4], "spread": [3.6, 3.1, 2.5]}}, "reactions": [{"equation": "Hf(MeCp)₂Me(OMe) → C₁₄H₁₉HfO* + H*, by C–H scission", "note": "By r²SCAN+rVV10 at 150 °C its H could return within a second, so its rate holds only if that H is carried off.", "vibrations": "estimated", "over_its_transition_state_from_the_bound_molecule": {"log10_prefactor_per_second_at_250_C": 11.1, "arrhenius_activation_energy_eV_at_250_C": {"r²SCAN+rVV10": 0.88, "rev-vdW-DF2": 0.94, "optB88-vdW": 1.09}, "log10_rate_constant_per_second": {"r²SCAN+rVV10": [0.6, 2.6, 4.0], "rev-vdW-DF2": [0.0, 2.1, 3.5], "optB88-vdW": [-1.8, 0.7, 2.3], "spread": [2.4, 1.9, 1.7]}}, "log10_reverse_rate_constant_per_second": {"r²SCAN+rVV10": [5.6, 7.0, 7.9], "rev-vdW-DF2": [6.4, 7.6, 8.5], "optB88-vdW": [6.7, 7.9, 8.7], "spread": [1.1, 0.9, 0.8]}, "log10_chance_that_a_colliding_molecule_reacts_before_it_leaves": {"r²SCAN+rVV10": [-4.1, -4.8, -5.2], "rev-vdW-DF2": [-8.5, -8.3, -8.2], "optB88-vdW": [-6.8, -7.0, -7.1], "spread": [4.4, 3.5, 3.0]}, "log10_rate_per_site_per_second_if_it_were_the_only_reaction": {"r²SCAN+rVV10": [0.0, -0.7, -1.2], "rev-vdW-DF2": [-4.4, -4.3, -4.2], "optB88-vdW": [-2.8, -2.9, -3.1], "spread": [4.4, 3.6, 3.0]}}, {"equation": "[C₅H₆O₂]H* + Hf(MeCp)₂Me(OMe) → [C₅H₆O₂]Hf(MeCp)₂(OMe)* + CH₄, where the inhibitor's group is in square brackets", "vibrations": "estimated", "over_its_transition_state_from_the_bound_molecule": {"log10_prefactor_per_second_at_250_C": 10.7, "log10_rate_constant_per_second": {"r²SCAN+rVV10": [-6.6, -3.3, -1.1], "rev-vdW-DF2": [-5.4, -2.3, -0.2], "optB88-vdW": [-6.1, -2.9, -0.7], "spread": [1.2, 1.0, 0.9]}}, "log10_rate_per_site_per_second_if_it_were_the_only_reaction": {"r²SCAN+rVV10": [-7.3, -6.7, -6.3], "rev-vdW-DF2": [-9.7, -8.7, -7.9], "optB88-vdW": [-7.0, -6.5, -6.1], "spread": [2.7, 2.2, 1.8]}}]}}, "run_times": ["annealing of the layer with the learned potential PET-MAD and D3(BJ), 2 runs (142 to 156 atoms): 368 to 1,470 s each on 16 vCPUs (AMD EPYC).", "search for the precursor's poses on the layer with the learned potential PET-MAD and D3(BJ), 2 runs (178 to 192 atoms): 887 to 1,009 s each on 16 vCPUs (AMD EPYC).", "search for the precursor's reaction in the layer with the learned potential PET-MAD and D3(BJ), 6 runs (178 to 192 atoms): 2,168 to 4,989 s each on 16 vCPUs (AMD EPYC).", "r²SCAN+rVV10 relaxation of a molecule in the DFT code, with the learned potential PET-MAD choosing the steps (36 atoms): 74 s on 16 vCPUs (AMD EPYC).", "r²SCAN+rVV10 single point of a molecule in the DFT code, with a search for lower electronic states (36 atoms): 57 s on 16 vCPUs (AMD EPYC).", "r²SCAN+rVV10 relaxation, with the learned potential PET-MAD choosing the steps, 22 runs (142 to 192 atoms): 108 to 2,438 s each on 16 vCPUs (AMD EPYC, Intel Xeon).", "anneals by molecular dynamics, and relaxations with a learned potential, and not DFT, 12 runs (178 to 192 atoms): 71 to 403 s each on one shared H100.", "r²SCAN+rVV10 single point, with a search for lower electronic states, 16 runs (142 to 192 atoms): 1,757 to 6,353 s each on 16 vCPUs (AMD EPYC, Intel Xeon).", "r²SCAN+rVV10 search for a saddle in the DFT code, with the learned potential PET-MAD choosing the steps, 11 runs (178 to 192 atoms): 411 to 5,459 s each on 16 vCPUs (AMD EPYC, Intel Xeon).", "a run of the DFT code that needed more memory, 2 runs (192 atoms): 1,962 to 3,281 s each on 16 vCPUs (Intel Xeon).", "r²SCAN+rVV10 single point, with a search for lower electronic states, 2 runs (192 atoms): 3,091 to 3,771 s each on 32 vCPUs (Intel Xeon).", "r²SCAN+rVV10 relaxation of a molecule in the DFT code, with the learned potential PET-MAD choosing the steps (5 atoms): 27 s on 8 vCPUs (AMD EPYC).", "r²SCAN+rVV10 single point of a molecule in the DFT code, with a search for lower electronic states (5 atoms): 23 s on 8 vCPUs (AMD EPYC).", "rev-vdW-DF2 single point, with a search for lower electronic states, 18 runs (142 to 192 atoms): 785 to 4,533 s each on 16 vCPUs (AMD EPYC, Intel Xeon).", "optB88-vdW single point, with a search for lower electronic states, 18 runs (142 to 192 atoms): 787 to 4,491 s each on 16 vCPUs (AMD EPYC, Intel Xeon).", "rev-vdW-DF2 single point of a molecule in the DFT code, with a search for lower electronic states (36 atoms): 27 s on 16 vCPUs (AMD EPYC).", "optB88-vdW single point of a molecule in the DFT code, with a search for lower electronic states (36 atoms): 40 s on 16 vCPUs (Intel Xeon).", "rev-vdW-DF2 single point of a molecule in the DFT code, with a search for lower electronic states (5 atoms): 16 s on 8 vCPUs (AMD EPYC).", "optB88-vdW single point of a molecule in the DFT code, with a search for lower electronic states (5 atoms): 17 s on 8 vCPUs (AMD EPYC)."]}